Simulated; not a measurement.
{"formula": "SrZn2GaSi", "space_group": "I4mm", "property": "optical response and colour of a metal", "method": {"name": "r²SCAN", "program": "dft", "known_error": "In our tests on 21 metals, its reflectance near 633 nm missed the measured one by 4 percentage points in the median, but by 19 to 28 in copper, TiN and AuAl₂, and in an earlier test by 38 in VN."}, "notes": ["The spectrum is that of independent particles, without local fields or spin–orbit coupling. The free electrons' damping isn't calculated, but taken as 0.1 eV. The transitions between bands are smeared by 0.1 eV, and their lifetimes, which would smooth peaks and dips, are left out.", "A reflectance is a flat surface's at normal incidence, and the colour is that of its mirror reflection in daylight. They and ε are means over polarisations. The film is free-standing and has that mean ε, and the sunlight is AM1.5G. The sphere is far smaller than the wavelength, and a value for a range is a mean over photon energy.", "The lowest plasmon is taken as the first energy at which ε₁ rises through zero with an ε₂ under 2, or under 5 if that zero is sharp. The strongest peak of energy loss can lie far higher. Over 8 eV ε₁ often grazes zero, so the plasmon can be many eV wide, and another zero could have counted. Its energy hasn't been tested against measurement."], "values": {"unscreened_plasma_energy_of_free_electrons_eV": 4.88, "least_unscreened_plasma_energy_over_polarisations_eV": 3.57, "polarisation_of_plasmon_and_onset": "across c", "lowest_plasmon_eV": 13.2, "interband_onset_eV": null, "reflectance_percent": {"450 nm": 52, "550 nm": 48, "633 nm": 48, "650 nm": 47}, "permittivity_at_633_nm": {"ε1": 6.1, "ε2": 20}, "interband_ε2": {"0.5 eV": 21, "0.75 eV": 16, "1 eV": 10, "1.25 eV": 12, "1.5 eV": 18, "2 eV": 19, "3 eV": 20, "5 eV": 6.4}, "colour_CIELAB": {"L*": 75, "a*": 1, "b*": -4, "C*": 4}, "sunlight_absorbed_by_an_opaque_piece_percent": 46, "daylight_through_a_10_nm_film_percent": 24, "width_of_hyperbolic_range_eV": 0.21, "absorption_of_a_small_sphere_in_water_um2_per_um3": {"400 to 700 nm": 11, "700 to 1350 nm": 7.7}, "mean_interband_ε2_from_800_to_2500_nm": 15}, "structure": {"cell": {"a": 4.261, "c": 10.706}, "sites": [["Sr", "2a", 0, 0, 0], ["Zn", "4b", 0, 0.5, 0.2476], ["Ga", "2a", 0, 0, 0.3833], ["Si", "2a", 0, 0, 0.6157]], "relaxed_in": "r²SCAN", "starting_structure": "a calculated one from the Open Quantum Materials Database"}, "ground_state": {"method": "r²SCAN", "program": "dft", "energy_above_hull_meV_per_atom": 0, "magnetic_order": "none"}, "notes_on_the_results": {"notes": ["The free electrons' plasma energy is 4.88 eV (5.4 across c and 3.6 along c). The plasmon is given for light polarised across c, where the crystal conducts best. That polarisation's ε₁ first rises through zero at 1.40 eV, but with an ε₂ of 10 that is too damped to count as a plasmon. The lowest zero that is sharp, or has little loss, is the plasmon at 13.20 eV.", "Up to 8 eV, the mean ε₂ of the transitions between bands has local peaks of 20 at 0.6 eV and 21 at 2.8 eV. For light polarised across c, the ε₂ of the transitions between bands is already over 1 at 0.3 eV, the lowest energy that is looked at, so no onset is given. A clear window, in which it stays under 1 just above the plasmon, is looked for only where the plasmon lies under 5 eV.", "At 633 nm, by axis, ε is 7.5 + 14i across c and 3.4 + 32i along c. Depending on the polarisation, it reflects 42% across c and 59% along c, a contrast of 17 points.", "Between 0.5 and 5 eV, a small sphere of it in water absorbs with its most prominent peak at 1.28 eV, where its cross-section for each volume is 10 μm² per μm³ and ε is −3.1 + 9.5i for the polarisation that absorbs most. By 5 eV that cross-section has risen further, to 69. The sphere's plasmon needs ε₁ near −3.5 and a small ε₂.", "From 0.92 eV to 1.13 eV the crystal is hyperbolic: ε₁ is negative for one polarisation and positive for another, and in both larger in size than ε₂. The loss matters least at 1.03 eV, where ε is −16 + 11i across c and 19 + 13i along c. Its lower end is set by the positive ε₁, and just beyond it ε is 14 + 14i along c. Its upper end is set by the negative ε₁, and just beyond it ε is −9.5 + 9.6i across c."]}, "run_times": {"this_property": ["r²SCAN single point with independent-particle optics (5 atoms, 576 k-points, 34 empty bands, k·p interpolation between the k-points): 2.4 min on 4 vCPUs (AMD EPYC)."]}}